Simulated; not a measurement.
{"formula": "Ag2Au4Zn5", "space_group": "P2/m", "property": "optical response and colour of a metal", "method": {"name": "r²SCAN", "program": "dft", "known_error": "In our tests on 21 metals, its reflectance near 633 nm missed the measured one by 4 percentage points in the median, but by 19 to 28 in copper, TiN and AuAl₂, and in an earlier test by 38 in VN."}, "notes": ["The spectrum is that of independent particles, without local fields or spin–orbit coupling. The free electrons' damping isn't calculated, but taken as 0.1 eV. The transitions between bands are smeared by 0.1 eV, and their lifetimes, which would smooth peaks and dips, are left out.", "A reflectance is a flat surface's at normal incidence, and the colour is that of its mirror reflection in daylight. They and ε are means over polarisations. The film is free-standing and has that mean ε, and the sunlight is AM1.5G. The sphere is far smaller than the wavelength, and a value for a range is a mean over photon energy.", "r²SCAN puts the filled d bands of Au too high, so any transitions from them begin too low, in a true metal by some tenths of an eV.", "The lowest plasmon is taken as the first energy at which ε₁ rises through zero with an ε₂ under 2, or under 5 if that zero is sharp."], "values": {"unscreened_plasma_energy_of_free_electrons_eV": 6.26, "least_unscreened_plasma_energy_over_polarisations_eV": 5.37, "polarisation_of_plasmon_and_onset": "in the direction in which the crystal conducts best", "lowest_plasmon_eV": null, "interband_onset_eV": null, "reflectance_percent": {"450 nm": 71, "550 nm": 76, "633 nm": 78, "650 nm": 78}, "permittivity_at_633_nm": {"ε1": -20, "ε2": 16}, "interband_ε2": {"0.5 eV": 109, "0.75 eV": 82, "1 eV": 51, "1.25 eV": 33, "1.5 eV": 29, "2 eV": 15, "3 eV": 6.7, "5 eV": 4.6}, "plasmonic_quality_−ε1/ε2_at_633_nm": 1.2, "colour_CIELAB": {"L*": 90, "a*": -1, "b*": 4, "C*": 4}, "sunlight_absorbed_by_an_opaque_piece_percent": 22, "daylight_through_a_10_nm_film_percent": 25, "width_of_hyperbolic_range_eV": 0.0, "absorption_of_a_small_sphere_in_water_um2_per_um3": {"400 to 700 nm": 17, "700 to 1350 nm": 2.5}, "mean_interband_ε2_from_800_to_2500_nm": 57}, "structure": {"cell": {"a": 7.251, "b": 2.866, "c": 9.039, "beta": 105.68}, "sites": [["Ag", "2m", 0.3315, 0, 0.5976], ["Au", "2n", 0.2287, 0.5, 0.8685], ["Au", "2n", 0.2994, 0.5, 0.3101], ["Zn", "1a", 0, 0, 0], ["Zn", "2m", 0.0127, 0, 0.3545], ["Zn", "2m", 0.4306, 0, 0.1163]], "relaxed_in": "r²SCAN", "starting_structure": "a calculated one from the Alexandria database"}, "ground_state": {"method": "r²SCAN", "program": "dft", "energy_above_hull_meV_per_atom": 56, "magnetic_order": "none"}, "notes_on_the_results": {"notes": ["The free electrons' plasma energy is 6.26 eV (6.7 at 37° from a, 6.6 along b and 5.4 at 52° from c). The plasmon is given for light polarised in the direction in which the crystal conducts best. That polarisation's ε₁ first rises through zero at 7.33 eV, but with an ε₂ of 2.6 that is too damped to count as a plasmon. With such a loss a zero counts only if its width is under a fifth of its energy, and this one's width is 4.35 eV. That polarisation has no plasmon up to 22 eV.", "For light polarised in the direction in which the crystal conducts best, the ε₂ of the transitions between bands is already over 1 at 0.3 eV, the lowest energy that is looked at, so no onset is given.", "At 633 nm, by axis, ε is −24 + 13i at 21° from a, −21 + 16i at 37° from c and −16 + 20i along b. Depending on the polarisation, the reflectance runs from 71 to 84%, a contrast of 12 points by the unrounded values.", "The absorption of a small sphere of it in water has no strong, clear peak between 0.5 and 5 eV, but rises to 106 μm² per μm³ by 5 eV. The sphere's plasmon needs ε₁ near −3.5 and a small ε₂.", "From 7.33 eV to 8 eV, the highest that is looked at, ε₁ is negative for one polarisation and positive for another. But to count as hyperbolic it has to be larger in size than ε₂ in both, and no such range is 0.05 eV wide. Within that stretch it comes nearest at 7.99 eV, where ε is −0.28 + 2.9i along b and 0.39 + 2.5i at 53° from c."]}, "run_times": {"this_property": ["r²SCAN single point with independent-particle optics (11 atoms, 320 k-points, 160-point k-mesh for the optics, 145 bands, k·p interpolation between the k-points): 53 s on 16 vCPUs (AMD EPYC)."]}}